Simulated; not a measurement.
{"formula": "Pd4Au3Sn2", "space_group": "C2/m", "property": "electric field gradients and quadrupole couplings", "method": {"name": "r²SCAN", "program": "our DFT code", "known_error": "These runs use's own PAW data, which differ from the ground state's."}, "notes": ["The gradients are for atoms at rest. Vzz is the tensor's principal value of largest size. A coupling is the size of eQVzz/h, for the isotope's tabulated quadrupole moment Q (Stone, IAEA, INDC(NDS)-0833, 2021). A site's number counts its element's sites in the structure's order.", "Spin–orbit coupling is left out, which can move the gradients at and beside Au and Sn. In our tests it moved some heavy elements' by next to nothing, and Bi's in Bi₂Se₃ by over half."], "caution": "Some of these results are doubtful; see the notes after them.", "structure": {"cell": {"a": 8.665, "b": 4.155, "c": 8.687, "beta": 102.44}, "sites": [["Pd", "4i", 0.0019, 0, 0.3217], ["Pd", "4i", 0.3301, 0, 0.1119], ["Au", "2a", 0, 0, 0], ["Au", "4i", 0.3392, 0, 0.4494], ["Sn", "4i", 0.3292, 0, 0.7802]], "relaxed_in": "r²SCAN", "starting_structure": "a calculated one from the Alexandria database"}, "values": {"sites": {"Pd1": {"Vzz_1e21_V_per_m2": -4.63, "asymmetry": 0.85, "isotope": "105Pd", "quadrupole_coupling_size_MHz": 73.9, "highest_NQR_line_MHz": 20.0}, "Pd2": {"Vzz_1e21_V_per_m2": 4.32, "asymmetry": 0.15, "isotope": "105Pd", "quadrupole_coupling_size_MHz": 69.0, "highest_NQR_line_MHz": 20.6}, "Au1": {"Vzz_1e21_V_per_m2": -10.2, "asymmetry": 0.5, "Vzz_axis": "at 45° to its shortest bond (to Pd)", "isotope": "197Au", "quadrupole_coupling_size_MHz": 135, "highest_NQR_line_MHz": 70.3}, "Au2": {"Vzz_1e21_V_per_m2": 7.43, "asymmetry": 0.71, "Vzz_axis": "along c (along its bonds to Pd and Sn)", "isotope": "197Au", "quadrupole_coupling_size_MHz": 98.3, "highest_NQR_line_MHz": 53.1}, "Sn": {"Vzz_1e21_V_per_m2": 8.48, "asymmetry": 0.65}}}, "ground_state": {"method": "r²SCAN", "program": "our DFT code", "energy_above_hull_meV_per_atom": 35, "magnetic_order": "none"}, "notes_on_the_results": {"notes": ["By Löwdin's projections in our DFT code, Au1's d orbitals hold 9.71 electrons, and dxy + dx²−y² − (dxz + dyz)/2 − dz² is −0.02, with z along the axis of Vzz; Au2's d orbitals hold 9.71 electrons, and dxy + dx²−y² − (dxz + dyz)/2 − dz² is +0.02, with z along the axis of Vzz. These counts move charge from anions to cations, so they compare only between sites with like neighbours, and to about 0.03 electron. A positive imbalance makes Vzz more positive, but uneven p orbitals, which aren't counted, often outweigh it.", "The gradient at Pd1 and Pd2 is what is left of large parts that cancel. In our repeats of gradients over 0.3 × 10²¹ V/m² that passed our other checks, our DFT code's and VASP's sizes differed by over a quarter at 3 of 36 sites of Pd.", "The gradient at Au1 and Au2 is less sure than the known error says. Those of linear gold(I) were 11 to 38% too small, and those of square-planar gold(III) up to 1.9 mm/s off, most of all where the measured one is near zero.", "At Pd1, Pd2 and Sn, a coarser mesh of k-points may change the gradient by up to a quarter, or by 0.04 × 10²¹ V/m² where it is small.", "Where the asymmetry is near 1, Vzz's sign and axis say little."]}, "run_times": {"this_property": ["Our DFT code, r²SCAN single point with electric field gradients (9 atoms, 2,560 k-points): 1.8 min on 16 vCPUs (Intel Xeon).", "Our DFT code, r²SCAN single point with electric field gradients on a coarser k-mesh as a check (9 atoms, 1,296 k-points): 85 s on 4 vCPUs (Intel Xeon).", "Our DFT code, r²SCAN single point (9 atoms, 576 k-points): 19 s on 16 vCPUs (AMD EPYC).", "Together these used 39 vCPU-minutes."]}}